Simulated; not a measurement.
{"formula": "NaB3H8", "space_group": "Pmn2_1", "property": "Pockels effect", "method": {"name": "r²SCAN perturbation theory for χ⁽²⁾, the Raman tensors and the Born charges, and r²SCAN+rVV10 finite displacements for the vibrations at Γ, in a clamped cell at 0 K and at low optical frequency", "program": "The DFT code, with our own scripts for combining those by Veithen, Gonze and Ghosez's formula", "known_error": "The error of these figures isn't known, since our tests against measurement counted no such run."}, "notes": ["The groups that contain hydrogen are held in one orientation here. In a real crystal such groups often turn or are disordered, which can average their share of the effect away.", "The remaining notes are on the crystal's structure and ground state.", "The gap in r²SCAN+rVV10 is typically 20 to 30% too narrow, by our tests."], "caution": "Some of these results are doubtful; see the notes after them.", "structure": {"cell": {"a": 7.587, "b": 5.768, "c": 4.394}, "sites": [["Na", "2a", 0, 0.0698, 0], ["B", "2a", 0, 0.496, 0.3828], ["B", "4b", 0.117, 0.7478, 0.5036], ["H", "2a", 0, 0.3206, 0.5338], ["H", "2a", 0, 0.4669, 0.1116], ["H", "4b", 0.1747, 0.7689, 0.7575], ["H", "4b", 0.1806, 0.5525, 0.4315], ["H", "4b", 0.1845, 0.8719, 0.3156]], "relaxed_in": "r²SCAN+rVV10", "starting_structure": "a measured one from the Crystallography Open Database"}, "values": {"largest_r_pm_per_V": null, "largest_n3r_pm_per_V": null, "largest_n3r_over_the_permittivity_along_the_field_pm_per_V": null}, "ground_state": {"method": "r²SCAN+rVV10", "program": "dft", "energy_above_hull_meV_per_atom": 56, "magnetic_order": "none"}, "notes_on_the_results": {"notes": ["This run failed a check, so its figures are only in these notes, as calculated, and aren't given as values. The clamped permittivity, which follows the same vibrations, rests on a polar vibration so soft, at 65 cm⁻¹, that a small error in the forces would change it by more than a fifth. That vibration's kinetic energy is 51% Na, 34% B and 15% H. The polar vibrations' springs are so weak, above all that of the one at 65 cm⁻¹, that an error of 0.06 eV/Å² in the force constants could change the result by more than a quarter.", "The electrons' response keeps r²SCAN's own gap, which is about 6.2 eV on its k-mesh, though a mesh can miss the band edges. The cell is clamped, as above its acoustic resonances, so the part that a piezoelectric strain adds is left out.", "r in pm/V, with its electrons' and its ions' parts in brackets, and x, y and z along a, b and c: r₅₁ = −2.73 (+0.08, −2.81), r₃₃ = +0.53 (+0.19, +0.33), r₁₃ = +0.45 (+0.07, +0.38), r₄₂ = +0.36 (+0.24, +0.13), r₂₃ = −0.18 (+0.23, −0.41), and symmetry gives the rest.", "The largest coefficient for any polarisation of the light and direction of the field is 2.77 pm/V, for light polarised at θ = 45° from z and φ = 0° from x, and a field at θ = 80° from z and φ = 180° from x. The clamped permittivity along that field is 11.4.", "Of that coefficient, taken as positive, the electrons give −0.05 pm/V and the ions +2.83. The ions' largest part comes from the vibration at 65 cm⁻¹ (+3.32 pm/V, with its kinetic energy 51% on Na, 34% on B and 15% on H). With the force constants stiffer by an assumed error of 0.06 eV/Å², the largest r would be about 1.35 pm/V. With them as much softer, it could change far more.", "The electrons' refractive index n at low frequency is 1.683 for light polarised along a, 1.651 along b and 1.614 along c. A field E changes the refractive index n by −n³rE/2.", "The product n³r reaches 12.4 pm/V, for about the same light and field as r.", "The ratio of n³r to the clamped permittivity along the field reaches 1.19 pm/V, for light polarised at θ = 47° from z and φ = 0° from x, and a field at θ = 45° from z and φ = 180° from x. There n is 1.649, the clamped permittivity is 8.54, and r is 2.26 pm/V, of which the electrons give +0.04 pm/V and the ions +2.22. The ions' largest part comes from the vibration at 65 cm⁻¹ (+2.36 pm/V, with its kinetic energy 51% on Na, 34% on B and 15% on H). With the force constants stiffer by an assumed error of 0.06 eV/Å², the r in the largest n³r over the permittivity would be about 1.22 pm/V. With them as much softer, it could change far more.", "The remaining notes are on the crystal's structure and ground state.", "Its volume ends 8% smaller than in the measured structure from which it began, which is beyond the usual error."]}, "run_times": {"this_property": ["r²SCAN DFPT Raman tensors and χ⁽²⁾ with their ground state (24 atoms, 24 k-points, 60-point k-mesh for the density and further k-points of its own for the field's response): 30 s on 16 vCPUs (AMD EPYC).", "r²SCAN+rVV10 finite-difference Γ-point phonons with their ground state (24 atoms, 48 k-points): 79 s on 16 vCPUs (AMD EPYC).", "r²SCAN DFPT permittivity and Born charges with their ground state (24 atoms, 48 k-points, further k-points of its own for the field's response): 7 s on 16 vCPUs (AMD EPYC).", "Together these used 31 vCPU-minutes."]}}